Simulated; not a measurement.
{"formula": "Ca2Ti6O11N2", "space_group": "Cm", "property": "band gap", "method": {"name": "HSE06, without phonons or spin–orbit coupling, but for the values that name the coupling", "program": "dft", "known_error": "In our tests on 25 oxides of early transition metals to which it gave 2 to 4 eV, HSE06 missed the measured gap, mostly an edge of absorption, by 0.4 eV on average, and was usually too wide."}, "notes": ["HSE06's band edges were sought on its k-mesh, at points where the ground state's bands lie at or near their edges, and where its own levels pointed to a narrower gap. So a place that symmetry doesn't fix is usually taken from those bands, and is only rough.", "Coordinates of k are in the reciprocal axes of the conventional cell."], "caution": "The crystal's structure or ground state is in some doubt; see the notes after the results.", "values": {"band_gap_eV": 3.37, "gap_type": "indirect", "valence_top_at": "near k = (0, 0.33, 0)", "conduction_bottom_at": "Γ", "least_direct_gap_eV": 3.48, "least_direct_gap_at": "Γ", "band_gap_with_spin_orbit_eV": 3.37}, "structure": {"cell": {"a": 14.825, "b": 3.735, "c": 9.498, "beta": 101.16}, "sites": [["Ca", "2a", 0, 0, 0], ["Ca", "2a", 0.0825, 0, 0.5376], ["Ti", "2a", 0.3088, 0, 0.0493], ["Ti", "2a", 0.3665, 0, 0.3762], ["Ti", "2a", 0.4213, 0, 0.6986], ["Ti", "2a", 0.6588, 0, 0.8742], ["Ti", "2a", 0.6915, 0, 0.2405], ["Ti", "2a", 0.7686, 0, 0.555], ["O", "2a", 0.1735, 0, 0.9176], ["O", "2a", 0.2285, 0, 0.2306], ["O", "2a", 0.2845, 0, 0.5771], ["O", "2a", 0.3793, 0, 0.9221], ["O", "2a", 0.4074, 0, 0.2063], ["O", "2a", 0.5326, 0, 0.8315], ["O", "2a", 0.5893, 0, 0.1073], ["O", "2a", 0.6499, 0, 0.4153], ["O", "2a", 0.6758, 0, 0.6935], ["O", "2a", 0.7703, 0, 0.0481], ["O", "2a", 0.8881, 0, 0.706], ["N", "2a", 0.4688, 0, 0.5328], ["N", "2a", 0.8249, 0, 0.3929]], "relaxed_in": "r²SCAN", "starting_structure": "a calculated one from the Materials Project"}, "ground_state": {"method": "r²SCAN", "program": "dft", "energy_above_hull_meV_per_atom": 88, "band_gap_eV": 2.41, "magnetic_order": "none"}, "notes_on_the_results": {"notes": ["Spin–orbit coupling doesn't change the gap in r²SCAN on this structure, and so is taken not to change HSE06's.", "The remaining notes are on the crystal's structure and ground state.", "The crystal's relaxation moved far from the starting structure.", "Another structure of this formula, one from the Materials Project in space group Cm too but with its atoms arranged differently, lies 19 meV per atom below the crystal."]}, "run_times": {"this_property": ["HSE06 single point with band energies (21 atoms, 36 k-points, bands at 4 k-points): 33 s on 16 vCPUs (Intel Xeon).", "r²SCAN+SOC single point with band energies (21 atoms, 36 k-points, with a search for the band edges over many further k-points): 97 s on 16 vCPUs (Intel Xeon).", "Together these used 35 vCPU-minutes.", "Of these, the runs added for a study of the band edges with spin–orbit coupling (methods run: r²SCAN+SOC) used 26 vCPU-minutes.", "A calculation may also rest on runs that weren't added for it."]}}